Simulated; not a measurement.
{"formula": "HfTe2", "space_group": "P-3m1", "property": "pair of antisites", "of": {"defect": "Hf and Te on each other's sites", "ends_as": "another defect, in which an exchanged atom lies far from the site that it was given", "charge": 0}, "method": {"name": "r²SCAN+rVV10 supercell, relaxed in a fixed cell", "program": "dft", "known_error": "It wasn't checked against measurement; in seven tests a larger cell changed it by up to 0.34 eV, and may change it by more where the two atoms aren't neighbours or leave their sites."}, "notes": ["Two nearby atoms of unlike elements, from among Hf and Te, were exchanged in a supercell of 54 atoms that repeats every 11.9 Å, and all atoms were relaxed in the fixed cell.", "The values leave out spin–orbit coupling."], "structure": {"cell": {"a": 3.977, "c": 6.758}, "sites": [["Hf", "1a", 0, 0, 0], ["Te", "2d", "1/3", "2/3", 0.2579]], "relaxed_in": "r²SCAN+rVV10", "starting_structure": "a calculated one from the Materials Project"}, "values": {"energy_to_exchange_two_nearby_atoms_eV": 6.94}, "ground_state": {"method": "r²SCAN+rVV10", "program": "dft", "energy_above_hull_meV_per_atom": 0, "magnetic_order": "none"}, "notes_on_the_results": {"notes": ["The cheapest pair that stays exchanged is Hf–Te (4.91 Å), whose exchange takes 6.94 eV.", "The exchanged Hf ends 2.9 Å from the site that it was given, so the energy is that of what the swap turns into, and not of a plain pair of antisites. The distances that shorten by 0.4 Å or more, to under 3.6 Å, are 1 Hf–Te from 5.64 to 2.82 Å, 4 Hf–Te from 3.99 to 2.86 Å and 1 Hf–Hf from 5.52 to 3.29 Å. One Hf atom moves by 2.9 Å.", "The final run's finer k-points raised the swap's energy by 0.09 eV, which is included. A learned potential (PET-OMat) gave DFT its first guesses. It also pushed the atoms around this pair to look for other minima, and the lowest that it reached in that way led DFT to the form that counts. Also relaxed: Hf–Te (5.52 Å) from a pushed guess, 0.61 eV higher. That comparison is only on the relaxation's coarser k-points. Hf–Te (2.88 Å) doesn't count, since on relaxing one of the two atoms goes back to its own site.", "The remaining notes are on the crystal's structure and ground state.", "Spin–orbit coupling takes the ground state's density of states at the Fermi level from 0.12 to 0.21 per eV per atom."]}, "run_times": {"this_property": ["The learned potential PET-OMat, relaxations of a supercell with an antisite pair, 2 runs (54 atoms): 27 s (1 defect position) and 35 s (2 defect positions) on 16 vCPUs.", "r²SCAN+rVV10 relaxation in a fixed cell, 4 runs (54 atoms, 18 k-points): from 1.7 min (5 steps) to 6.1 min (18 steps) on 16 vCPUs (AMD EPYC), summing to 14 min.", "r²SCAN+rVV10 single point, 2 runs (3 atoms): 4 s (324 k-points) and 9 s (2,250 k-points) on 4 vCPUs.", "r²SCAN+rVV10 single point (54 atoms, 5×5×5 k-mesh): 5.6 min on 16 vCPUs (AMD EPYC).", "Together these used 5.6 vCPU-hours.", "Its runs, timed or not, include those on the perfect crystal."]}}